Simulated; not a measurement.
{"formula": "RbAs2F7", "space_group": "P1", "property": "spin–orbit splittings at the band edges", "method": {"name": "r²SCAN with spin–orbit coupling", "program": "dft", "known_error": "In our tests on 11 semiconductors with no atom heavier than tellurium, r²SCAN's split-off energies were typically 5% under the measured ones (in Carrier and Wei, arXiv:cond-mat/0403409), while its gaps are usually too narrow, and its spin splittings have had only one test against measurement (Sakano et al., arXiv:1205.3005)."}, "notes": ["The bands, and so the gap, were made self-consistent with spin–orbit coupling, with no atom moved.", "Coordinates of k are in the reciprocal axes of the conventional cell.", "The remaining notes are on the crystal's structure and ground state.", "The gap of a halide in r²SCAN is typically 25 to 35% too narrow, by our tests."], "caution": "The crystal's structure or ground state is in some doubt; see the notes after the results.", "structure": {"cell": {"a": 4.665, "b": 4.777, "c": 9.401, "alpha": 76.9, "beta": 87.75, "gamma": 62.96}, "sites": [["Rb", "1a", 0, 0, 0], ["As", "1a", 0.314, 0.4536, 0.6831], ["As", "1a", 0.4879, 0.0301, 0.3403], ["F", "1a", -0.1603, 0.0709, 0.3025], ["F", "1a", 0.2972, 0.4315, 0.8887], ["F", "1a", 0.2344, 0.3982, 0.224], ["F", "1a", 0.3998, 1.0443, 0.7347], ["F", "1a", 0.4268, 0.3734, 0.488], ["F", "1a", 0.5436, 0.8436, 0.1891], ["F", "1a", 0.7189, 0.3711, 0.7079]], "relaxed_in": "r²SCAN", "starting_structure": "a calculated one from the Alexandria database"}, "values": {"r²SCAN_gap_without_the_coupling_eV": 5.47, "r²SCAN_gap_with_the_coupling_eV": 5.46, "valence_top_at": "zone-boundary point k = (0.5, 0, 0)", "conduction_bottom_at": "near k = (0.5, 0, −0.33)", "valence_spin_splitting_meV": 0, "valence_spin_splitting_coefficient_α_eV_Å": "under 0.05", "conduction_spin_splitting_meV": 1, "conduction_spin_splitting_coefficient_α_eV_Å": 0.08}, "ground_state": {"method": "r²SCAN", "program": "dft", "energy_above_hull_meV_per_atom": 20, "magnetic_order": "none"}, "notes_on_the_results": {"notes": ["Without the coupling, neither edge is a threefold level that lies clear of the other bands, so no split-off energy is given.", "Spins at the valence edge: the band's two branches lie within 1 meV of each other. Near the zone-boundary point k = (0.5, 0, 0) they have no splitting that is linear in k, or one with a coefficient under 0.05 eV Å. The fit gives about 0.013, which is too small to be resolved here.", "Spins at the conduction edge: the band's two branches lie 1.4 meV apart. The edge lies 0.115 Å⁻¹ from the zone-boundary point k = (0.5, 0, −0.5), where time reversal makes them meet, and under 1 meV lower than the band there. Near that point they part by 2αk, with a linear coefficient α of 0.08 eV Å roughly along [1 0 0], under 0.05 roughly along [1 −3 0], and next to nothing at right angles to both. The edge was found in a direction in which α is under 0.05 eV Å. The spins keep mostly to one axis, roughly along [0 1 0]. Their component along it makes up 91% of their squared length, with each direction of k weighted by its splitting squared. Rashba's pattern makes up 56% of the spins' squared length, with the same weights.", "The remaining notes are on the crystal's structure and ground state.", "The crystal's relaxation moved far from the starting structure.", "Another structure of this formula, one built by analogy with a form of KAs₂F₇, in space group P2_1/c, lies 19 meV per atom below the crystal."]}, "run_times": {"this_property": ["r²SCAN+SOC single point with band energies (10 atoms, 60 k-points, with a search for the band edges over many further k-points): 33 s on 16 vCPUs (AMD EPYC)."]}}